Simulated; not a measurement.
{"formula": "MnMoO4", "space_group": "C2/m", "property": "relaxed structure and ground state", "method": {"name": "B3LYP", "program": "dft", "in_general": "The crystal is relaxed with density functional theory in a plane-wave PAW code, using B3LYP, a hybrid functional that was fitted to molecules, with a fifth of exact exchange, with spin. DFT starts from a learned potential's guess (PET-MAD or PET-OMat) where that lies near the starting structure, and from the starting structure too where the guess goes far. A few collinear magnetic orders are tried wherever a moment survives, and the relaxation keeps the starting symmetry unless such an order lowers it. All this is at 0 K, for perfectly ordered crystals, without zero-point energy, spin–orbit coupling, a Hubbard U or long-range dispersion forces. Here r²SCAN relaxes each crystal first and searches its magnetic orders. B3LYP then relaxes it again on a coarser k-mesh, and its energy is corrected to the usual mesh by the change that r²SCAN shows between the two. In HSE06, where we tested it, that leaves an error of about 2 meV per atom in an insulator, and up to 20 in a metal. Where both functionals give a crystal no moments and a gap of over 0.15 eV, and r²SCAN shows that the coarser mesh displaces its structure, that is corrected in the same way."}, "structure": {"cell": {"a": 10.606, "b": 9.65, "c": 7.201, "beta": 105.6}, "sites": [["Mn", "4g", 0, 0.1852, 0], ["Mn", "4i", 0.2064, 0, 0.3646], ["Mo", "4h", 0, 0.2531, 0.5], ["Mo", "4i", 0.272, 0, 0.9068], ["O", "4i", 0.144, 0, 0.036], ["O", "4i", 0.2051, 0, 0.6559], ["O", "8j", 0.0424, 0.1551, 0.3119], ["O", "8j", 0.1351, 0.3499, 0.0301], ["O", "8j", 0.1359, 0.3553, 0.6043]], "relaxed_in": "B3LYP", "starting_structure": "a measured one from the Crystallography Open Database", "before_relaxation": {"space_group": "C2/m", "cell": {"a": 10.469, "b": 9.516, "c": 7.143, "beta": 106.28}, "sites": [["Mn", "4g", 0, 0.183, 0], ["Mn", "4i", 0.2047, 0, 0.3613], ["Mo", "4h", 0, 0.2516, 0.5], ["Mo", "4i", 0.2707, 0, 0.905], ["O", "4i", 0.1413, 0, 0.0365], ["O", "4i", 0.2029, 0, 0.6534], ["O", "8j", 0.0416, 0.1545, 0.3096], ["O", "8j", 0.1355, 0.3496, 0.0302], ["O", "8j", 0.1369, 0.3548, 0.6083]]}}, "values": {"volume_Å3_per_atom": 14.79, "density_g_per_cm3": 4.02, "formation_energy_eV_per_atom": -2.23, "band_gap_eV": 3.94, "least_direct_gap_eV": 3.94, "magnetic_order": "antiferromagnetic", "net_spin_moment_μB_per_formula_unit": 0.0, "largest_atomic_spin_moment_μB": 4.19}, "measured": ["Measured at an unlisted temperature: a = 10.469 Å, b = 9.516 Å, c = 7.143 Å and β = 106.28° (Abrahams and Reddy, Journal of Chemical Physics 43, 2533, 1965; COD 1527061). The relaxed volume is 3.9% larger. In the measured cell, the relaxed fractional coordinates put every atom within 0.03 Å of its measured place."], "notes_on_the_results": {"notes": ["Relaxed MnMoO₄: space group C2/m, 24 atoms in the primitive cell, 14.79 Å³ per atom, 4.02 g/cm³", "Neighbours: Mn1 and Mn2 have 6 O at 2.10 to 2.32 Å [MnO₆ octahedron, angles 79 to 99°]. Mo1 and Mo2 have 4 O at 1.74 to 1.84 Å [MoO₄ tetrahedron, angles 106 to 117°]. O1 has 1 Mo at 1.84 Å and 3 Mn (1 at 2.28 and 2 at 2.32 Å). O2, O4 and O5 have 1 Mo at 1.74 to 1.75 Å and 1 Mn at 2.10 to 2.14 Å (Mo–O–Mn 157 to 167°). O3 has 1 Mo at 1.80 Å and 2 Mn at 2.19 and 2.25 Å. The shortest Mn–Mn distance is 3.43 Å and Mn–Mo 3.55 Å.", "Formation energy: −2.230 eV per atom, from antiferromagnetic δ-Mn (space group Im-3m, not its usual form), bcc Mo (space group Im-3m) and O₂ molecules.", "Magnetism: antiferromagnetic, with no net moment. Spins are parallel out to 5.19 Å, and opposed in all of the Mn2–Mn2 pairs at 5.25 Å and in all of the Mn1–Mn1 pairs at 5.45 Å. The moments within atomic spheres, whose radii are about 0.4 of each atom's shortest bond and so grow with it, are Mn1 ±4.19, Mn2 ±4.17, O1 ±0.04 μB. r²SCAN searched the magnetic orders from 22 collinear starts, and its best with opposed spins was then relaxed in B3LYP, as were parallel spins. In B3LYP it lies 6.4 meV per Mn below them. In r²SCAN itself, the best order with opposed spins lies 12.9 meV per Mn below parallel spins.", "r²SCAN had relaxed the crystal to 14.14 Å³ per atom.", "Band gap (B3LYP): 3.94 eV, direct. That is in the zone of the magnetic cell, which is twice as large as the crystal's primitive cell and folds its bands. On this structure r²SCAN's gap is 2.32 eV, and direct."]}, "run_times": {"this_calculation": ["The learned potential PET-OMat, first guess at the structure, which DFT may not use (24 atoms): 8 s on 4 vCPUs (AMD EPYC).", "r²SCAN single point, 27 runs (spin-polarised): from 8 s (48 atoms, 9 k-points, light settings) to 72 s (48 atoms, 72 k-points) on 16 vCPUs, summing to 10 min.", "r²SCAN single point, 7 runs (24 atoms, spin-polarised): from 18 s to 33 s (both of those: 18 k-points, light settings) on 4 vCPUs (Intel Xeon), summing to 2.7 min.", "r²SCAN relaxation (24 atoms, 32 k-points, spin-polarised, 6 steps): 31 s on 16 vCPUs (Intel Xeon).", "B3LYP single point (48 atoms, 9 k-points, spin-polarised): 63 s on 32 vCPUs (AMD EPYC).", "B3LYP single point (24 atoms, 18 k-points, spin-polarised): 66 s on 16 vCPUs (Intel Xeon).", "PBEsol+U single point, 2 runs (spin-polarised): 12 s (24 atoms, 9 k-points) and 25 s (48 atoms, 4 k-points) on 4 vCPUs (Intel Xeon).", "B3LYP single point (48 atoms, 9 k-points, spin-polarised): 8.1 min on 32 vCPUs (AMD EPYC).", "B3LYP single point (24 atoms, 18 k-points, spin-polarised): 3.7 min on 16 vCPUs (Intel Xeon).", "B3LYP relaxation (48 atoms, 9 k-points, spin-polarised, 6 steps): 4.0 min on 32 vCPUs (Intel Xeon).", "B3LYP relaxation (24 atoms, 18 k-points, spin-polarised, 5 steps): 1.8 min on 16 vCPUs (AMD EPYC).", "r²SCAN single point with band energies, 2 runs (48 atoms, 60 k-points, spin-polarised): 92 s (bands at 26 k-points) and 2.1 min (bands at 51 k-points) on 16 vCPUs (Intel Xeon).", "B3LYP single point with band energies (48 atoms, 12 k-points, bands at 1 k-point, spin-polarised): 2.5 min on 32 vCPUs (AMD EPYC).", "Together these used 14 vCPU-hours."]}}